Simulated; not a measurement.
{"formula": "ZnPtF6", "space_group": "R-3", "property": "phonon spectrum", "method": {"name": "harmonic phonons by finite displacements in r²SCAN", "program": "The DFT code for the forces and phonopy 4.13 for the interpolation, with our own scripts for the force constants and sums", "known_error": "In our tests of r²SCAN on insulators without moments, the highest optical frequency at Γ, without any longitudinal shift, was typically 1.3% from the measured one (91 crystals) and the entropy at 298 K 1.2% (62), with nine in ten within about 6 and 4%, but one soft polar mode was 30% too low."}, "notes": ["The force constants are from frozen waves at 8 distinct wavevectors, on a superlattice that is at least 14 Å across.", "The LO–TO splitting is from Born charges and ε∞ found by perturbation theory with r²SCAN.", "The optical frequencies at Γ are without the shift of the longitudinal modes.", "The sums over the modes are given whether or not the crystal survives to each temperature, and leave out anharmonicity and thermal expansion.", "An instability between the calculated wavevectors could be missed, as could a weak one to a uniform strain.", "The Debye temperature is that of a Debye spectrum with the same mean frequency, and can lie far from the usual one, which rests on the sound waves.", "The dispersion's lines are in the reciprocal axes of the conventional cell, and run from Γ up to the wave that doubles the primitive cell. A point with * is interpolated, which is least sure for the lowest branches, and can make a real mode imaginary. At ζ = 0 the longitudinal modes have their shift for that direction.", "Wavevectors q are in the reciprocal axes of the conventional cell.", "The values leave out spin–orbit coupling.", "The remaining notes are on the crystal's structure and ground state.", "In our tests on compounds of Rh, Ir, Pd, Pt or Au with oxygen or a halogen, the gap in r²SCAN was typically 30 to 50% narrower than HSE06's, which may itself be too wide.", "With spin–orbit coupling a gap in r²SCAN is usually too narrow, so it needn't be nearer the real one than the gap without."], "values": {"has_imaginary_modes": false, "highest_frequency_cm-1": 648, "optical_frequencies_at_gamma_cm-1": [143, 143, 174, 174, 177, 221, 221, 227, 246, 254, 257, 257, 336, 340, 340, 562, 563, 563, 574, 574, 619], "highest_longitudinal_frequency_at_gamma_cm-1": 640, "frequencies_at_zone_boundary_cm-1": {"q = (0, 1/2, 1)": [62, 63, 88, 118, 130, 167, 168, 172, 178, 215, 239, 253, 256, 267, 272, 326, 340, 348, 563, 570, 574, 580, 594, 617], "q = (0, 0, 3/2)": [84, 84, 103, 103, 122, 138, 156, 156, 203, 236, 236, 258, 287, 287, 305, 310, 310, 324, 539, 539, 594, 594, 610, 648], "q = (1/2, 0, 1/2)": [86, 91, 100, 109, 115, 115, 141, 175, 206, 221, 246, 267, 272, 292, 295, 307, 313, 336, 540, 543, 590, 594, 612, 635]}, "dispersion_cm-1": {"(ζ, 0, 0)": {"ζ = 0": [0, 0, 0, 143, 143, 174, 177, 197, 221, 221, 227, 246, 254, 257, 257, 336, 340, 355, 562, 563, 574, 574, 619, 634], "ζ = 3/8*": [62, 63, 93, 117, 123, 139, 162, 171, 199, 226, 246, 254, 261, 276, 295, 309, 334, 340, 548, 554, 584, 587, 611, 630], "ζ = 3/4": [53, 83, 105, 113, 118, 141, 157, 177, 192, 225, 239, 256, 269, 285, 296, 310, 318, 342, 541, 568, 575, 594, 609, 633], "ζ = 9/8*": [57, 65, 100, 116, 123, 154, 163, 165, 202, 230, 237, 256, 269, 276, 292, 316, 330, 332, 547, 552, 585, 589, 610, 639], "ζ = 3/2": [62, 63, 88, 118, 130, 167, 168, 172, 178, 215, 239, 253, 256, 267, 272, 326, 340, 348, 563, 570, 574, 580, 594, 617]}, "(ζ, ζ, 0)": {"ζ = 0": [0, 0, 0, 143, 143, 174, 177, 197, 221, 221, 227, 246, 254, 257, 257, 336, 340, 355, 562, 563, 574, 574, 619, 634], "ζ = 1/6*": [38, 62, 70, 122, 133, 154, 172, 174, 199, 227, 241, 249, 254, 277, 286, 319, 334, 345, 549, 565, 576, 585, 614, 631], "ζ = 1/4": [52, 88, 98, 112, 120, 130, 162, 173, 192, 233, 241, 253, 261, 288, 299, 300, 329, 343, 541, 568, 576, 591, 610, 628], "ζ = 1/3*": [66, 84, 91, 119, 122, 130, 158, 172, 186, 235, 242, 251, 264, 280, 283, 312, 335, 342, 544, 572, 575, 589, 606, 624], "ζ = 1/2": [62, 63, 88, 118, 130, 167, 168, 172, 178, 215, 239, 253, 256, 267, 272, 326, 340, 348, 563, 570, 574, 580, 594, 617]}, "(0, 0, ζ)": {"ζ = 0": [0, 0, 0, 143, 143, 174, 174, 208, 221, 221, 227, 246, 257, 257, 258, 340, 340, 343, 563, 563, 574, 574, 619, 640], "ζ = 3/8*": [23, 23, 38, 139, 139, 172, 172, 197, 223, 223, 224, 252, 260, 260, 264, 337, 337, 341, 561, 561, 576, 576, 618, 641], "ζ = 3/4*": [46, 46, 73, 128, 128, 167, 167, 177, 216, 228, 228, 256, 268, 268, 281, 329, 329, 336, 553, 553, 582, 582, 615, 643], "ζ = 9/8*": [69, 69, 103, 114, 114, 155, 160, 160, 207, 234, 234, 257, 279, 279, 297, 318, 318, 328, 543, 543, 590, 590, 612, 646], "ζ = 3/2": [84, 84, 103, 103, 122, 138, 156, 156, 203, 236, 236, 258, 287, 287, 305, 310, 310, 324, 539, 539, 594, 594, 610, 648]}}, "density_of_states": {"bin_width_cm-1": 40, "percent_of_modes": [1, 7, 9, 10, 10, 7, 14, 8, 9, 0, 0, 0, 0, 5, 12, 8, 0]}, "mean_frequency_cm-1": 299, "mean_frequency_by_element_cm-1": {"Zn": 186, "Pt": 198, "F": 335}, "debye_temperature_of_the_mean_frequency_K": 574, "widest_gap_cm-1": 184, "branch_groups": [{"branches": 18, "range_cm-1": [0, 355], "kinetic_energy_percent": {"F": 69, "Zn": 17, "Pt": 14}}, {"branches": 6, "range_cm-1": [539, 648], "kinetic_energy_percent": {"F": 92}}], "zero_point_energy_meV_per_atom": 55.7, "vibrational_free_energy_meV_per_atom": {"50 K": 55, "100 K": 53, "200 K": 41, "298 K": 21, "600 K": -80, "1000 K": -270}, "vibrational_entropy_J_per_K_mol_atoms": {"50 K": 2.0, "100 K": 6.8, "200 K": 16.2, "298 K": 23.7, "600 K": 39.3, "1000 K": 51.6}, "isochoric_heat_capacity_J_per_K_mol_atoms": {"50 K": 4.1, "100 K": 10.0, "200 K": 17.1, "298 K": 20.4, "600 K": 23.6, "1000 K": 24.4}, "isochoric_specific_heat_at_298_K_J_per_g_K": 0.436, "mean_on_site_force_constant_N_per_m": {"Zn": 164, "Pt": 832, "F": 162}, "rms_displacement_along_one_axis_at_298_K_Å": {"Zn": 0.095, "Pt": 0.082, "F": 0.115}, "rms_displacement_along_one_axis_at_0_K_Å": {"Zn": 0.043, "Pt": 0.03, "F": 0.062}, "rms_displacement_by_axis_at_298_K_Å": {"Zn": {"c": 0.091, "perpendicular to c": 0.097}, "Pt": {"c": 0.078, "perpendicular to c": 0.083}, "F": {"c": 0.119, "perpendicular to c": 0.113}}}, "structure": {"cell": {"a": 4.97, "c": 13.79}, "sites": [["Zn", "3a", 0, 0, 0], ["Pt", "3b", 0, 0, 0.5], ["F", "18f", 0.0084, 0.3555, 0.2489]], "relaxed_in": "r²SCAN", "starting_structure": "a measured one from the Crystallography Open Database"}, "ground_state": {"method": "r²SCAN", "program": "dft", "energy_above_hull_meV_per_atom": 0, "magnetic_order": "none"}, "notes_on_the_results": {"notes": ["The zone's boundary is listed only where a wave doubles the cell. The softest mode there has 56% of its kinetic energy on Pt, 25% on F and 19% on Zn."]}, "run_times": {"this_property": ["r²SCAN single point, 11 runs (8 atoms, 256 k-points): 14 to 34 s each on 4 vCPUs (Intel Xeon), summing to 5.3 min.", "r²SCAN single point, 80 runs: from 6 s (16 atoms, 128 k-points) to 55 s (32 atoms, 64 k-points) on 16 vCPUs, summing to 32 min.", "r²SCAN DFPT permittivity and Born charges with their ground state (8 atoms, 196 k-points, further k-points of its own for the field's response): 9 s on 16 vCPUs (AMD EPYC).", "phonopy, phonon spectrum and thermal properties from given force constants (8 atoms): 3 s on 4 vCPUs (AMD EPYC).", "phonopy, phonon density of states from given force constants (8 atoms): 3 s on 4 vCPUs (AMD EPYC).", "phonopy, phonon dispersion from given force constants (8 atoms): 1 s on 4 vCPUs (AMD EPYC).", "Together these used 8.8 vCPU-hours."]}}